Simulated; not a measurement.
{"formula": "Ti5MoIn2", "space_group": "I4/mmm", "property": "magnetic moments under pressure", "method": {"name": "r²SCAN, from cells of slightly less and more volume with the shape and atoms relaxed, at 0 K", "program": "dft", "known_error": "In our tests of r²SCAN on three strongly magnetic metals, the net moment's fall with pressure was within 12% of the measured one in two of them, but three times too small in YFe₂, and in 29 crystals whose d ln m/d ln V was 1 or more, another meta-GGA found no magnetic order in half, and typically differed by a factor of two in the rest."}, "notes": ["The remaining notes are on the crystal's structure and ground state.", "r²SCAN can give a metal moments that are too large, or that the real one lacks, and can choose the wrong order."], "structure": {"cell": {"a": 4.698, "c": 12.886}, "sites": [["Ti", "2a", 0, 0, 0], ["Ti", "8g", 0, 0.5, 0.1127], ["Mo", "2b", 0, 0, 0.5], ["In", "4e", 0, 0, 0.2506]], "relaxed_in": "r²SCAN", "starting_structure": "a calculated one from the Alexandria database"}, "values": {"log_moment_slope_with_log_volume": 1.15, "hydrostatic_bulk_modulus_GPa": 123}, "ground_state": {"method": "r²SCAN", "program": "dft", "energy_above_hull_meV_per_atom": 22, "magnetic_order": "antiferromagnetic"}, "notes_on_the_results": {"notes": ["With 2% less and more volume (steps of 0.02 in ln V), and the shape and atoms relaxed, in the same magnetic order, the pressure changes by +2.55 and −2.35 GPa, which is a bulk modulus of 123 GPa. Each 1% of volume changes a by 0.30% and c by 0.40%.", "The integral of the spin density's size, which is 0.31 μB per atom, changes by −2.33% when squeezed and by +2.28% when stretched, so d ln m/d ln V is 1.15."]}, "run_times": {"this_property": ["r²SCAN relaxation in a fixed cell, 6 runs (16 atoms, 320 k-points, spin-polarised): from 32 s (2 steps) to 65 s (3 steps) on 16 vCPUs, summing to 5.0 min."]}}